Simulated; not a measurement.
{"formula": "Sc2CuZn5", "space_group": "Cmcm", "property": "electric field gradients and quadrupole couplings", "method": {"name": "r²SCAN", "program": "dft", "known_error": "In our tests on 74 crystals, 83 quadrupole couplings of various elements lay typically 10% from the measured ones, and within 25% four times in five, though small ones can be far off."}, "notes": ["The gradients are for atoms at rest. Vzz is the tensor's principal value of largest size. A coupling is the size of eQVzz/h, for the isotope's tabulated quadrupole moment Q (Stone, IAEA, INDC(NDS)-0833, 2021). A site's number counts its element's sites in the structure's order."], "caution": "Some of these results are doubtful; see the notes after them.", "values": {"sites": {"Sc1": {"Vzz_1e21_V_per_m2": 2.73, "asymmetry": 0.86, "isotope": "45Sc", "quadrupole_coupling_size_MHz": 14.5, "highest_NQR_line_MHz": 2.87}, "Sc2": {"Vzz_1e21_V_per_m2": -1.31, "asymmetry": 0.43, "isotope": "45Sc", "quadrupole_coupling_size_MHz": 6.95, "highest_NQR_line_MHz": 1.46}, "Cu": {"Vzz_1e21_V_per_m2": 3.22, "asymmetry": 0.6, "Vzz_axis": "along a", "isotope": "63Cu", "quadrupole_coupling_size_MHz": 17.1, "highest_NQR_line_MHz": 9.06}, "Zn1": {"Vzz_1e21_V_per_m2": 4.02, "asymmetry": 0.15, "isotope": "67Zn", "quadrupole_coupling_size_MHz": 11.9, "highest_NQR_line_MHz": 3.54}, "Zn2": {"Vzz_1e21_V_per_m2": 3.53, "asymmetry": 0.64, "isotope": "67Zn", "quadrupole_coupling_size_MHz": 10.4, "highest_NQR_line_MHz": 2.93}, "Zn3": {"Vzz_1e21_V_per_m2": 3.14, "asymmetry": 0.15, "isotope": "67Zn", "quadrupole_coupling_size_MHz": 9.26, "highest_NQR_line_MHz": 2.77}}}, "structure": {"cell": {"a": 3.988, "b": 15.218, "c": 8.679}, "sites": [["Sc", "4a", 0, 0, 0], ["Sc", "4c", 0, 0.1842, 0.25], ["Cu", "4c", 0, 0.545, 0.25], ["Zn", "4c", 0, 0.3897, 0.25], ["Zn", "8f", 0, 0.1975, 0.6026], ["Zn", "8f", 0, 0.3618, 0.5281]], "relaxed_in": "r²SCAN", "starting_structure": "a calculated one from the Alexandria database"}, "ground_state": {"method": "r²SCAN", "program": "dft", "energy_above_hull_meV_per_atom": 94, "magnetic_order": "none"}, "notes_on_the_results": {"notes": ["By Löwdin's projections, Cu's d orbitals hold 9.75 electrons, and dxy + dx²−y² − (dxz + dyz)/2 − dz² is 0.00, with z along the axis of Vzz. These counts move charge from anions to cations, so they compare only between sites with like neighbours, and to about 0.03 electron. A positive imbalance makes Vzz more positive, but uneven p orbitals, which aren't counted, often outweigh it.", "At Sc1, Sc2, Zn1, Zn2 and Zn3, a coarser mesh of k-points may change the gradient by up to a quarter, or by 0.04 × 10²¹ V/m² where it is small.", "Where the asymmetry is near 1, Vzz's sign and axis say little."]}, "run_times": {"this_property": ["r²SCAN single point with electric field gradients, 2 runs (16 atoms): 13 s (400 k-points) and 30 s (864 k-points) on 16 vCPUs.", "r²SCAN single point (16 atoms, 400 k-points): 27 s on 16 vCPUs (Intel Xeon).", "Together these used 19 vCPU-minutes."]}}